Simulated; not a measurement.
{"subject": "A step of wet etching: the Si–As bond of SiH₂(OH)–AsH₂, attacked in water by water, helped by H₃PO₄, with 3 further water molecules", "context": "The cluster is a free molecule that stands for one site of arsenic-doped silicon, with no lattice to hold it. The etchant is met in hot phosphoric acid. Clusters and etchants are crossed systematically, so this needn't be a workable etch, and one step's rate isn't a film's etch rate.", "cluster_smiles": "O[SiH2:1][AsH2:2]", "etchant_smiles": "[OH2:3].OP(O)(O)=O", "numbered_atoms": "1 is the centre, 2 leaves it, and 3 or an atom like it attacks. Protons on N, O, S and halogens are free to move, so the names are of the starting forms.", "total_charge": 0, "method": {"search": "A learned potential (OrbMol-v2), with a correction for the solvent that we fitted to DFT, searched at random for the complexes, intermediates and saddles, with protons passing directly or by way of the other molecules. It kept only paths on which the named etchant breaks the named bond, though a water may bind the centre too, and which leave the cluster's other bonds whole. So an attack by another of the molecules, on another bond or on a capping group may be faster. Most of that search ran on a quicker network that we taught to copy the potential, which then refined the lowest. All structures are closed shells, so no path by way of radicals, or of the solid's own electrons and holes, was searched.", "structures_and_vibrations": "B3LYP-D4 in PySCF, in a C-PCM continuum of water with SMD's radii (but at least 2 Å for metals), then converged the lowest candidates, followed each saddle downhill to both its ends by relaxations in short steps, and gave the vibrations, by differences of its forces. Its basis is def2-SVP on H to F, and def2-TZVP on heavier atoms without the main groups' f functions, with diffuse functions on N, chalcogens and halogens. Every structure, vibration and energy here is from DFT or beyond. ", "energies": "Final energies are single points by PySCF, in the def2-TZVPD basis with density fitting, in SMD's continuum of water at 25 °C, with SMD18's radii for Br and I and at least 2 Å for each metal. Elements past Kr have def2's scalar-relativistic core potentials, and there is no other relativity, no spin–orbit coupling and no counterpoise correction. The second continuum is C-PCM, with 1.2 times the van der Waals radii (1.32 Å for H, and at least 2.4 Å for metals) and no surface tensions. The values in a vacuum are on the same structures. There most ions with two or more negative charges don't bind their last electrons, which only the basis holds in. CCSD(T) is a composite estimate of its basis limit in a vacuum, with ωB97M-V's solvation energy added: Hartree–Fock in quadruple zeta, MP2's correlation extrapolated from triple and quadruple zeta (both by PySCF), and Psi4's DLPNO-CCSD(T) less its local MP2 in triple zeta, with its normal cut-offs, but for a tight one on pairs and looser ones on triples. The bases are jun-cc-pV(n+d)Z for H, B to F and Al to Cl, cc-pwCVnZ for the d block, and aug-cc-pwCVnZ less its highest diffuse shell for the heavier p block, with core potentials from Cu on. The d block's outer cores and the heavier p block's d shells are correlated, and other cores are frozen. On 14 small reactions of ours, the local approximation was 0.014 eV (0.6% of their mean size) from canonical CCSD(T) on average, and at most 0.04 eV (3%), and bound every complex a little too weakly.", "charges_and_bond_orders": "Charges, Wiberg's bond orders (both in intrinsic atomic orbitals) and frontier levels are ωB97M-V's in SMD. Atoms are numbered by their lines in that point's own structure, and angles are in degrees.", "free_energies": "A free energy adds to each method's energy the zero-point and thermal terms of a rigid rotor and harmonic oscillator, with Grimme's free-rotor entropy for soft modes, at 1 mol/L. Each state is the lowest arrangement that was found for it, with no symmetry number or entropy of conformers, so values are for one bond. Changes of conformer and of hydrogen bonds, the moves of protons away from an intermediate's centre or within the reactants' and products' complexes, and a metal's uptake of water are all taken to be fast.", "barriers_and_rates": "The barrier is the largest rise in free energy along the path, from the separate reactants, their complex, or any intermediate that is reached before that rise's top. B3LYP-D4, with estimated thermal terms, judges which minima off the path are so reached. But where such a minimum seemed deep enough to raise the barrier, and its way in lay within about 30 kJ/mol of that top, ωB97M-V at 25 °C settles it for all methods. Every method's barrier is along the path that is lowest by ωB97M-V, which needn't be its own lowest. Rates are Eyring's, with no tunnelling or recrossing. The continuum is that of pure water at 25 °C at every temperature, which is a rough stand-in for a hot or concentrated bath, and its own entropy is counted in the energy. Bringing molecules together costs a gas's entropy here, so a barrier from the separate reactants probably grows too fast with temperature, by roughly 15 kJ/mol in 100 K, and these rates give no reliable activation energy."}, "known_errors": "These calculations missed their check against measurements, in every method. On 31 measured rates of molecules in water, ωB97M-V's barriers are 13 kJ/mol (17%) off on average, which is over a hundredfold in rate. It orders 49 of 53 clearly different pairs of molecules' rates rightly, but its differences are about as far off as the measured ones are large. Against 19 etch rates of Si, Ge and their compounds, each taken as one site's barrier, it's 27 kJ/mol (30%) off, and orders only 16 of 21 clear pairs rightly, so it doesn't predict selectivities. Its 22 activation energies are 30 kJ/mol (51%) too low on average. No molecule tested an oxidation, fluoride's attack on Si, or any bond of Si or Ge but Si–O, and nothing tested HfO₂, ZrO₂, a low-k film or any III–V compound but AlN. Water's own path also runs in such a bath, so a barrier above water's doesn't mean that this etchant slows the step. In our own tests, three new searches in place of the one, with an earlier and less thorough way of following them up, moved 102 barriers by 4 kJ/mol (6%) on average, 13 of them by over 10, and by at most 26. Converging and vibrating the structures again in a triple-zeta basis on every atom moved 21 smaller cases' barriers by 1.2 kJ/mol (1.4%) on average, and by at most 4. The forces leave out the grid's response. Adding it, on a finer grid, moved 34 structures' free energies by 0.3 kJ/mol on average (0.4% of a typical barrier), and by at most 3.", "separate_reactants": {"about": "The zero of every level is the cluster alone at 1 mol/L, and the etchant together with its waters at 1 mol/L, each in the continuum.", "cluster": {"centre": "Si2", "centre's_charge": 0.97, "centre's_neighbours": [{"atoms": "Si2–As3", "group": "AsH₂, which leaves", "length_ang": 2.373, "bond_order": 0.99, "charge": -0.09}, {"atoms": "Si2–O1", "group": "OH", "length_ang": 1.666, "bond_order": 0.74, "charge": -0.91, "hydrogen_bonds_accepted": 0, "angle_from_the_leaving_atom": 115}, {"atoms": "Si2–H5", "group": "H", "length_ang": 1.487, "bond_order": 0.89, "charge": -0.18, "angle_from_the_leaving_atom": 108}, {"atoms": "Si2–H6", "group": "H", "length_ang": 1.481, "bond_order": 0.92, "charge": -0.17, "angle_from_the_leaving_atom": 110}], "highest_filled_eV": -9.138, "lowest_empty_eV": 1.042}, "etchant_with_its_waters": {"molecules": "H₃PO₄ + 4 H₂O", "highest_filled_eV": -11.133}}, "mechanism": "direct: no adduct of the new group was found to lie on the path", "lowest_path_found": [{"point": "the reactants' complex", "molecules": "H₃PO₄ + AsSiH₅O + 4 H₂O", "free_energy_at_25_C_kJ_per_mol": {"ωB97M-V": 21.8, "PBE0-D3(BJ)": 12.9, "r²SCAN-D4": 15.3, "LC-ωPBE-D3(BJ)": 19.1, "ωB97M-V in C-PCM": 23.6}, "energy_without_thermal_terms_by_ωB97M-V_kJ_per_mol": -34.2, "centre": "Si2", "centre's_charge": 0.97, "centre's_neighbours": [{"atoms": "Si2–As3", "group": "AsH₂, which leaves", "length_ang": 2.377, "bond_order": 0.96, "charge": -0.09}, {"atoms": "Si2–O1", "group": "OH", "length_ang": 1.665, "bond_order": 0.73, "charge": -0.88, "hydrogen_bonds_accepted": 1, "angle_from_the_leaving_atom": 110}, {"atoms": "Si2–H14", "group": "H", "length_ang": 1.482, "bond_order": 0.92, "charge": -0.16, "angle_from_the_leaving_atom": 109}, {"atoms": "Si2–H15", "group": "H", "length_ang": 1.485, "bond_order": 0.9, "charge": -0.17, "angle_from_the_leaving_atom": 113}]}, {"point": "saddle 1", "what": "Between the two ends of its descents, H20 moves from O5 to As3.", "unstable_mode_per_cm": "736i", "that_mode_mostly_changes": ["O5–H20", "As3–H20"], "free_energy_at_25_C_kJ_per_mol": {"ωB97M-V": 83.4, "PBE0-D3(BJ)": 66.6, "r²SCAN-D4": 64.1, "LC-ωPBE-D3(BJ)": 67.6, "ωB97M-V in C-PCM": 96.9}, "energy_without_thermal_terms_by_ωB97M-V_kJ_per_mol": 33.4, "centre": "Si2", "centre's_charge": 1.02, "centre's_neighbours": [{"atoms": "Si2–As3", "group": "AsH₃, which leaves", "length_ang": 2.39, "bond_order": 0.88, "charge": 0.25}, {"atoms": "Si2–O1", "group": "OH", "length_ang": 1.64, "bond_order": 0.8, "charge": -0.91, "hydrogen_bonds_accepted": 1, "angle_from_the_leaving_atom": 108}, {"atoms": "Si2–H14", "group": "H", "length_ang": 1.48, "bond_order": 0.9, "charge": -0.17, "angle_from_the_leaving_atom": 105}, {"atoms": "Si2–H15", "group": "H", "length_ang": 1.476, "bond_order": 0.92, "charge": -0.14, "angle_from_the_leaving_atom": 110}], "other_changing_bonds": [{"atoms": "As3–H20", "length_ang": 1.641, "bond_order": 0.7}, {"atoms": "O5–H20", "length_ang": 1.439, "bond_order": 0.24}], "other_imaginary_modes_counted_as_real_per_cm": ["20i"]}, {"point": "intermediate 1", "what": "an intermediate with the bond whole", "molecules": "H₂PO₄⁻ + AsSiH₆O⁺ + 4 H₂O", "free_energy_at_25_C_kJ_per_mol": {"ωB97M-V": 67.9, "PBE0-D3(BJ)": 64.7, "r²SCAN-D4": 64.4, "LC-ωPBE-D3(BJ)": 53.0, "ωB97M-V in C-PCM": 92.9}, "energy_without_thermal_terms_by_ωB97M-V_kJ_per_mol": 16.6, "centre": "Si2", "centre's_charge": 1.06, "centre's_neighbours": [{"atoms": "Si2–As3", "group": "AsH₃, which leaves", "length_ang": 2.412, "bond_order": 0.8, "charge": 0.47}, {"atoms": "Si2–O1", "group": "OH", "length_ang": 1.624, "bond_order": 0.83, "charge": -0.91, "hydrogen_bonds_accepted": 1, "angle_from_the_leaving_atom": 109}, {"atoms": "Si2–H14", "group": "H", "length_ang": 1.475, "bond_order": 0.91, "charge": -0.14, "angle_from_the_leaving_atom": 104}, {"atoms": "Si2–H15", "group": "H", "length_ang": 1.473, "bond_order": 0.91, "charge": -0.14, "angle_from_the_leaving_atom": 105}]}, {"point": "saddle 2", "what": "Between the two ends of its descents, Si2–O11 forms, Si2–As3 breaks and H26 moves from O11 to O8.", "unstable_mode_per_cm": "48i", "that_mode_mostly_changes": ["Si2–O11"], "free_energy_at_25_C_kJ_per_mol": {"ωB97M-V": 69.6, "PBE0-D3(BJ)": 69.0, "r²SCAN-D4": 66.8, "LC-ωPBE-D3(BJ)": 57.4, "ωB97M-V in C-PCM": 94.4}, "energy_without_thermal_terms_by_ωB97M-V_kJ_per_mol": 22.5, "centre": "Si2", "centre's_charge": 1.07, "centre's_neighbours": [{"atoms": "Si2–As3", "group": "AsH₃, which leaves", "length_ang": 2.426, "bond_order": 0.77, "charge": 0.45}, {"atoms": "Si2–O1", "group": "OH", "length_ang": 1.618, "bond_order": 0.85, "charge": -0.93, "hydrogen_bonds_accepted": 0, "angle_from_the_leaving_atom": 106}, {"atoms": "Si2–O11", "group": "OH₂", "length_ang": 3.168, "bond_order": 0.04, "charge": -0.83, "hydrogen_bonds_accepted": 0, "angle_from_the_leaving_atom": 162}, {"atoms": "Si2–H14", "group": "H", "length_ang": 1.469, "bond_order": 0.9, "charge": -0.15, "angle_from_the_leaving_atom": 101}, {"atoms": "Si2–H15", "group": "H", "length_ang": 1.473, "bond_order": 0.92, "charge": -0.14, "angle_from_the_leaving_atom": 104}]}, {"point": "the products' complex", "molecules": "H₃PO₄ + SiH₄O₂ + AsH₃ + 3 H₂O", "free_energy_at_25_C_kJ_per_mol": {"ωB97M-V": -44.3, "PBE0-D3(BJ)": -38.4, "r²SCAN-D4": -45.7, "LC-ωPBE-D3(BJ)": -41.7, "ωB97M-V in C-PCM": -41.5}, "energy_without_thermal_terms_by_ωB97M-V_kJ_per_mol": -96.6, "centre": "Si2", "centre's_charge": 1.39, "centre's_neighbours": [{"atoms": "Si2–As3", "group": "AsH₃, which leaves", "length_ang": 4.387, "bond_order": 0, "charge": 0.13}, {"atoms": "Si2–O1", "group": "OH", "length_ang": 1.647, "bond_order": 0.76, "charge": -0.9, "hydrogen_bonds_accepted": 1}, {"atoms": "Si2–O10", "group": "OH", "length_ang": 1.664, "bond_order": 0.72, "charge": -0.88, "hydrogen_bonds_accepted": 1}, {"atoms": "Si2–H14", "group": "H", "length_ang": 1.475, "bond_order": 0.89, "charge": -0.19}, {"atoms": "Si2–H15", "group": "H", "length_ang": 1.48, "bond_order": 0.87, "charge": -0.2}]}], "barrier": {"at_25_C_kJ_per_mol": {"ωB97M-V": 83.4, "PBE0-D3(BJ)": 69.0, "r²SCAN-D4": 66.8, "LC-ωPBE-D3(BJ)": 67.6, "ωB97M-V in C-PCM": 96.9}, "range_over_the_methods_kJ_per_mol": 30.1, "that_range_as_percent_of_ωB97M-V's_barrier": 36, "by_ωB97M-V_it_runs": "from the separate reactants to saddle 1", "its_parts_by_ωB97M-V_kJ_per_mol": {"energy_in_a_vacuum": 8.5, "the_continuum": 24.8, "zero_point_energy": -3.9, "thermal_enthalpy": -1.6, "minus_T_times_entropy": 55.5}, "the_same_rise_by_the_structures'_B3LYP-D4_kJ_per_mol": 61.2}, "rates": [{"celsius": 25, "barrier_by_ωB97M-V_kJ_per_mol": 83.4, "log10_of_the_rate_per_second_with_1_mol_per_L_of_etchant": {"ωB97M-V": -1.8, "PBE0-D3(BJ)": 0.7, "r²SCAN-D4": 1.1, "LC-ωPBE-D3(BJ)": 1.0, "ωB97M-V in C-PCM": -4.2}, "log10_of_the_dilute_rate_constant_from_the_separate_reactants_by_ωB97M-V_L_per_mol_s": -1.8}, {"celsius": 80, "barrier_by_ωB97M-V_kJ_per_mol": 94.2, "log10_of_the_rate_per_second_with_1_mol_per_L_of_etchant": {"ωB97M-V": -1.1, "PBE0-D3(BJ)": 1.3, "r²SCAN-D4": 1.6, "LC-ωPBE-D3(BJ)": 1.3, "ωB97M-V in C-PCM": -3.1}}, {"celsius": 160, "barrier_by_ωB97M-V_kJ_per_mol": 109.9, "log10_of_the_rate_per_second_with_1_mol_per_L_of_etchant": {"ωB97M-V": -0.3, "PBE0-D3(BJ)": 1.7, "r²SCAN-D4": 2.0, "LC-ωPBE-D3(BJ)": 1.6, "ωB97M-V in C-PCM": -1.9}}], "net_reaction": {"about": "That bond's reaction with the neutral reagent, between separate molecules in the continuum with no explicit water, each at 1 mol/L but for water, which is pure. Against eight measured equilibria, ωB97M-V's net reactions are 28 kJ/mol (109%) too favourable for the four in which HF replaces a borate's OH, and 6 (47%) off on average for the rest.", "smiles": "O + O[SiH2][AsH2] >> O[SiH2]O + [AsH3]", "free_energy_at_25_C_kJ_per_mol": {"ωB97M-V": -82.7, "PBE0-D3(BJ)": -67.6, "r²SCAN-D4": -78.7, "LC-ωPBE-D3(BJ)": -74.6, "CCSD(T)": -79.4, "ωB97M-V in C-PCM": -87.2}, "energy_without_thermal_terms_by_ωB97M-V_kJ_per_mol": -66.4}, "other_saddles_or_held_points": {"about": "These are the structures' own B3LYP-D4 energies, with no thermal terms, above the reactants' complex. None is on the paths above.", "list": [{"between": ["the reactants' complex", "an adduct"], "is_a_saddle": true, "energy_kJ_per_mol": 67.2, "changing_bonds_ang": ["As–H 1.64", "O–H 1.44"]}, {"between": ["the reactants' complex", "the products' complex"], "is_a_saddle": true, "energy_kJ_per_mol": 89.0, "changing_bonds_ang": ["Si–As 2.51", "Si–O 1.96", "As–H 1.73", "O–H 1.03", "O–H 1.55", "O–H 1.31"]}]}, "starts_in_the_search": 8605, "series": ["SiH₂(OH) bound to a dopant, in which what changes is the group that leaves", "SiH₂(OH)–AsH₂ with each etchant"], "structures_ang": {"the separate cluster": ["O -0.643 0.157 1.534", "Si -0.761 0.339 -0.118", "As 1.219 -0.132 -1.340", "H -0.331 -0.695 1.877", "H -1.839 -0.531 -0.658", "H -1.136 1.759 -0.305", "H 2.106 0.590 -0.330", "H 1.386 -1.488 -0.660"], "the reactants' complex": ["O -0.039 0.983 2.123", "Si -0.168 2.585 1.687", "As 0.993 2.986 -0.347", "O -1.540 -2.824 -2.493", "O 0.080 -3.146 -0.522", "P 0.656 -1.868 0.168", "O 1.597 -2.228 1.260", "O -0.630 -1.080 0.656", "O 1.376 -0.973 -0.898", "O -2.379 -0.438 -1.462", "O 2.217 -0.123 2.888", "O -0.012 0.465 -2.519", "H 0.837 0.642 2.487", "H -1.612 2.835 1.465", "H 0.321 3.434 2.803", "H 2.364 2.952 0.318", "H 0.849 4.499 -0.213", "H -1.071 -2.658 -3.326", "H -1.971 -1.968 -2.259", "H -0.542 -3.015 -1.328", "H 2.226 -0.408 3.815", "H -0.438 -0.252 1.210", "H -0.944 0.298 -2.246", "H -3.263 -0.072 -1.309", "H -1.981 -0.598 -0.581", "H 2.079 -0.949 2.359", "H 0.194 1.357 -2.181", "H 0.801 -0.435 -1.554"], "saddle 1": ["O -0.377 -1.958 0.835", "Si 1.111 -2.640 0.925", "As 1.913 -2.922 -1.309", "O -1.433 3.409 -0.851", "O 1.047 -0.381 -2.790", "P 0.374 0.456 -1.716", "O 1.493 0.768 -0.636", "O -0.041 1.821 -2.396", "O -0.816 -0.187 -1.033", "O -2.595 1.253 0.375", "O -1.272 0.149 2.567", "O 0.788 1.704 1.691", "H -0.560 -1.278 0.109", "H 2.112 -1.778 1.593", "H 0.999 -3.953 1.591", "H 3.382 -3.204 -1.213", "H 1.349 -4.208 -1.833", "H -0.867 3.875 -0.217", "H -1.934 2.744 -0.317", "H 1.525 -1.614 -2.221", "H 1.183 1.125 0.262", "H -0.561 2.459 -1.802", "H -3.510 1.046 0.130", "H -2.021 0.681 -0.201", "H -0.997 -0.691 2.148", "H -1.896 0.537 1.913", "H 0.071 1.141 2.087", "H 1.533 1.646 2.309"], "intermediate 1": ["O 1.678 -1.995 0.726", "Si 1.408 -2.385 -0.828", "As -0.901 -1.935 -1.357", "O -0.332 -2.703 2.518", "O 1.501 2.741 0.363", "P 0.920 1.384 0.636", "O 1.747 0.426 1.464", "O -0.504 1.627 1.312", "O 0.622 0.595 -0.724", "O -1.845 -0.460 2.196", "O 0.218 4.290 -1.430", "O -0.818 1.989 -2.440", "H 0.020 -2.813 3.414", "H 1.526 -3.847 -0.981", "H 2.189 -1.636 -1.828", "H -1.645 -1.343 -0.209", "H -1.078 -1.000 -2.506", "H -0.535 1.875 -3.360", "H 0.454 -2.529 1.953", "H 0.697 3.780 -0.722", "H 1.727 -1.006 1.021", "H 0.074 1.100 -1.401", "H -0.978 0.802 1.642", "H -1.297 -1.271 2.361", "H -1.656 -3.171 -1.732", "H -0.427 4.838 -0.958", "H -2.256 -0.251 3.049", "H -0.511 2.896 -2.178"], "saddle 2": ["O -1.533 -2.188 -1.793", "Si -0.266 -2.823 -1.013", "As 1.548 -2.886 -2.622", "O 2.278 0.913 0.916", "O -1.196 2.582 -0.810", "P -1.011 1.007 -0.662", "O -1.859 0.366 -1.729", "O -1.274 0.584 0.766", "O 0.507 0.694 -1.044", "O -0.110 3.997 1.154", "O -2.135 -1.955 1.394", "O 0.286 1.714 2.604", "H -1.678 -1.179 -1.805", "H 0.350 -2.040 0.066", "H -0.496 -4.241 -0.686", "H 1.890 -1.524 -3.135", "H 1.261 -3.707 -3.837", "H 0.082 1.481 3.522", "H 2.907 1.634 0.761", "H -0.795 3.132 -0.068", "H 2.823 -3.431 -2.063", "H 1.179 0.796 -0.303", "H 1.706 1.221 1.659", "H 0.042 3.296 1.832", "H -1.579 -2.241 2.133", "H -1.819 -1.043 1.182", "H -0.368 1.230 2.026", "H -0.743 4.611 1.556"], "the products' complex": ["O 1.164 2.410 0.044", "Si 1.344 1.943 1.613", "As -1.164 -1.367 3.024", "O -2.333 -2.435 -1.219", "O -0.267 -1.635 -2.498", "P 0.508 -0.511 -1.754", "O -0.322 0.658 -1.316", "O 1.618 -0.134 -2.790", "O 1.202 -1.212 -0.522", "O 1.412 0.281 1.670", "O 3.057 1.840 -1.925", "O -2.711 0.009 -0.110", "H 0.506 1.884 -0.490", "H 2.630 2.511 2.060", "H 0.212 2.380 2.459", "H -1.661 -2.576 2.246", "H -1.313 -2.029 4.386", "H -1.105 -1.993 -2.012", "H -3.078 -2.662 -1.798", "H -2.605 0.018 0.854", "H -2.528 -0.694 3.073", "H 2.211 0.647 -2.501", "H 1.327 -0.639 0.291", "H 0.717 -0.184 2.195", "H 2.487 2.181 -1.197", "H 3.136 2.572 -2.556", "H -1.850 0.331 -0.468", "H -2.595 -1.593 -0.760"]}, "run_times": ["search by a learned potential (OrbMol-v2) plus a model of solvation (28 atoms): 785 s on 32 vCPUs (AMD EPYC).", "convergence of saddles, with the descents to their ends, by B3LYP-D4 in C-PCM water, in PySCF, 6 runs (28 atoms): 679 to 3,874 s each on 16 vCPUs (AMD EPYC, Intel Xeon).", "relaxation of the lowest candidates by B3LYP-D4 in C-PCM water, in PySCF, 4 runs (28 atoms): 214 to 921 s each on 16 vCPUs (AMD EPYC, Intel Xeon).", "vibrations by B3LYP-D4 in C-PCM water, in PySCF, 5 runs (28 atoms): 658 to 971 s each on 32 vCPUs (AMD EPYC, Intel Xeon).", "def2-TZVPD single points in PySCF, in four functionals in SMD water, and in ωB97M-V also in C-PCM and a vacuum, 6 runs (28 atoms): 495 to 948 s each on 8 vCPUs (AMD EPYC, Intel Xeon).", "search by a learned potential (OrbMol-v2) plus a model of solvation, 4 runs (3 to 8 atoms): 10 to 135 s each on 4 vCPUs (AMD EPYC).", "relaxation of the lowest candidates by B3LYP-D4 in C-PCM water, in PySCF, 4 runs (3 to 8 atoms): 17 to 96 s each on 4 vCPUs (AMD EPYC, Intel Xeon).", "vibrations by B3LYP-D4 in C-PCM water, in PySCF, 4 runs (3 to 8 atoms): 7 to 88 s each on 4 vCPUs (AMD EPYC).", "search by a learned potential (OrbMol-v2) plus a model of solvation (20 atoms): 636 s on 16 vCPUs (Intel Xeon).", "relaxation of the lowest candidates by B3LYP-D4 in C-PCM water, in PySCF (20 atoms): 182 s on 8 vCPUs (AMD EPYC).", "vibrations by B3LYP-D4 in C-PCM water, in PySCF (20 atoms): 343 s on 16 vCPUs (AMD EPYC).", "def2-TZVPD single points in PySCF, in four functionals in SMD water, and in ωB97M-V also in C-PCM and a vacuum, 5 runs (3 to 20 atoms): 18 to 464 s each on 4 vCPUs (AMD EPYC, Intel Xeon)."]}